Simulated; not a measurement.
{"formula": "Ag4Zn3Al", "space_group": "P4/mmm", "property": "electric field gradients and quadrupole couplings", "method": {"name": "r²SCAN", "program": "dft", "known_error": "In our tests on 74 crystals, 83 quadrupole couplings of various elements lay typically 10% from the measured ones, and within 25% four times in five, though small ones can be far off."}, "notes": ["The gradients are for atoms at rest. Vzz is the tensor's principal value of largest size. A coupling is the size of eQVzz/h, for the isotope's tabulated quadrupole moment Q (Stone, IAEA, INDC(NDS)-0833, 2021). A site's number counts its element's sites in the structure's order."], "caution": "Some of these results are doubtful; see the notes after them.", "values": {"sites": {"Ag1": {"Vzz_1e21_V_per_m2": 1.7, "asymmetry": 0.0}, "Ag2": {"Vzz_1e21_V_per_m2": 1.88, "asymmetry": 0.0}, "Zn1": {"Vzz_1e21_V_per_m2": null}, "Zn2": {"Vzz_1e21_V_per_m2": 0.85, "asymmetry": 0.0, "isotope": "67Zn", "quadrupole_coupling_size_MHz": 2.5, "highest_NQR_line_MHz": 0.751}, "Al": {"Vzz_1e21_V_per_m2": -0.13, "asymmetry": 0.0, "Vzz_axis": "along c", "isotope": "27Al", "quadrupole_coupling_size_MHz": 0.472, "highest_NQR_line_MHz": 0.141}}}, "structure": {"cell": {"a": 3.037, "c": 13.584}, "sites": [["Ag", "2g", 0, 0, 0.1243], ["Ag", "2g", 0, 0, 0.373], ["Zn", "1c", 0.5, 0.5, 0], ["Zn", "2h", 0.5, 0.5, 0.2471], ["Al", "1d", 0.5, 0.5, 0.5]], "relaxed_in": "r²SCAN", "starting_structure": "a calculated one from the Alexandria database"}, "ground_state": {"method": "r²SCAN", "program": "dft", "energy_above_hull_meV_per_atom": 31, "magnetic_order": "none"}, "notes_on_the_results": {"notes": ["In 10²¹ V/m², Vzz comes out as +0.14 (asymmetry 0.00) at Zn1. That isn't given as a value, since it changes much with the k-points.", "At Al, a coarser mesh of k-points changes the gradient by 24%.", "By Löwdin's projections, Al's p orbital along the axis of Vzz holds 1.05 electrons, and the two across it 0.85 each on average. These counts move charge from anions to cations, so they compare only between sites with like neighbours, and to about 0.03 electron. In our tests an imbalance of under 0.2 electron followed the gradient poorly.", "At Ag1, Ag2 and Zn2, a coarser mesh of k-points may change the gradient by up to a quarter, or by 0.04 × 10²¹ V/m² where it is small."]}, "run_times": {"this_property": ["r²SCAN single point with electric field gradients (8 atoms, 3,136 k-points): 17 s on 16 vCPUs (AMD EPYC).", "r²SCAN single point with electric field gradients (8 atoms, 1,452 k-points): 24 s on 4 vCPUs (AMD EPYC).", "r²SCAN single point (8 atoms, 768 k-points): 20 s on 4 vCPUs (AMD EPYC).", "Together these used 7.5 vCPU-minutes."]}}